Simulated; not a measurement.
{"formula": "Ca3H5Br", "space_group": "Cmcm", "property": "relaxed structure and formation energy", "method": {"name": "r²SCAN", "program": "dft", "known_error": "On compounds other than oxides and halides in our tests, it missed measured formation enthalpies by 0.06 eV per atom and volumes by 1.6% on average. Its competing phases and elements may have used any of our builds. Put on one zero, their energies agreed within 0.13 meV per atom in nine of ten, but about one magnetic run in fifty ended in another state."}, "notes": ["A learned potential took the relaxation's first steps, and DFT finished it. No distortion of lower symmetry was looked for, except any that an order of spins or orbitals brings, so the crystal may be unstable against one.", "The hull is built from a list of measured and predicted phases of these elements, in the same method. Most of those were relaxed by a learned potential and then loosely by DFT, which in a few left the potential's cell as it was.", "The formation energy leaves out zero-point energy, which matters with so much hydrogen.", "A label such as Ca1 counts that element's sites, in the structure's order.", "The formation energy is relative to fcc Ca, H₂ molecules and solid Br₂.", "Our list of phases has no other structure of this formula, so none was compared.", "The gap in r²SCAN is typically 20 to 30% too narrow, by our tests."], "structure": {"cell": {"a": 3.752, "b": 12.339, "c": 10.989}, "sites": [["Ca", "4c", 0, 0.087, 0.25], ["Ca", "8f", 0, 0.3759, 0.0375], ["H", "4a", 0, 0, 0], ["H", "8f", 0, 0.1928, 0.0658], ["H", "8f", 0, 0.4569, 0.6419], ["Br", "4c", 0, 0.8328, 0.25]], "relaxed_in": "r²SCAN", "before_relaxation": {"source": "a calculated one from the Alexandria database", "space_group": "Cmcm", "cell": {"a": 3.751, "b": 12.322, "c": 10.977}, "sites": [["Ca", "4c", 0, 0.0867, 0.25], ["Ca", "8f", 0, 0.3756, 0.0373], ["H", "4a", 0, 0, 0], ["H", "8f", 0, 0.1922, 0.0661], ["H", "8f", 0, 0.4579, 0.642], ["Br", "4c", 0, 0.8305, 0.25]]}}, "values": {"formation_energy_eV_per_atom": -0.938, "energy_above_hull_meV_per_atom": 21, "cohesive_energy_eV_per_atom": 3.08, "band_gap_eV": 2.65, "gap_is_direct": false, "least_direct_gap_eV": 3.11, "density_g_per_cm3": 2.68, "volume_Å3_per_atom": 14.13, "magnetic_order": "none", "dimensions_of_bonding": 3, "is_polar": false, "nearest_neighbours_Å": {"Ca–H": 2.21, "Ca–Br": 3.04}, "neighbours": {"Ca1": "8 H (4 at 2.29, 2 at 2.41 and 2 at 2.95 Å) and 3 Br (1 at 3.14 and 2 at 3.57 Å)", "Ca2": "7 H at 2.21 to 2.46 Å and 2 Br at 3.04 Å (Br–Ca–Br 76°)", "H1": "6 Ca (4 at 2.46 and 2 at 2.95 Å)", "H2": "4 Ca (1 at 2.28, 2 at 2.35 and 1 at 2.41 Å)", "H3": "4 Ca (1 at 2.21, 2 at 2.29 and 1 at 2.36 Å)", "Br": "7 Ca (4 at 3.04, 1 at 3.14 and 2 at 3.57 Å)"}, "shortest_distances_of_other_pairs_Å": {"Ca–Ca": 3.17}, "lowest_mixture_of_other_formulas": [{"formula": "CaH2", "space_group": "Pnma", "share_of_atoms": 0.667, "formation_energy_eV_per_atom": -0.673, "structure_is_from": "the Materials Project"}, {"formula": "CaHBr", "space_group": "P4/nmm", "share_of_atoms": 0.333, "formation_energy_eV_per_atom": -1.533, "structure_is_from": "the Materials Project"}], "energy_above_that_mixture_meV_per_atom": 21}, "notes_on_the_results": {"notes": ["Through its 8 H and 3 Br, Ca1 shares faces with 12 Ca, and corners with 10 Ca. Through its 7 H and 2 Br, Ca2 shares faces with 8 Ca, edges with 3 Ca, and corners with 6 Ca.", "The relaxed crystal is itself among the listed phases, one from Alexandria.", "No moments survive from a start with parallel spins.", "The band gap is indirect, from the zone-boundary point k = (0, 1, 0) to a point near k = (0.53, 0, 0). The least direct gap lies at Γ. Here k is in the reciprocal axes of the conventional cell."]}, "run_times": {"relaxation_and_ground_state": ["The learned potential PET-MAD, first guess at the structure, which DFT may not use (18 atoms): 14 s on 4 vCPUs (AMD EPYC).", "r²SCAN single point, 2 runs (18 atoms): 15 s (48 k-points, spin-polarised) and 18 s (180 k-points) on 4 vCPUs (Intel Xeon).", "r²SCAN relaxation (18 atoms, 48 k-points, 4 steps): 6 s on 16 vCPUs (Intel Xeon).", "r²SCAN single point with band energies (18 atoms, 48 k-points, bands at 67 k-points): 4 s on 16 vCPUs (AMD EPYC).", "r²SCAN single point with band energies (18 atoms, 48 k-points, bands at 16 k-points): 13 s on 4 vCPUs (Intel Xeon).", "Together these used 6.7 vCPU-minutes."]}}